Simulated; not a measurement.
{"formula": "MgTi2V", "space_group": "P4/mmm", "property": "magnetic ordering temperature, exchange couplings and magnons", "method": {"name": "r²SCAN linear response, with a classical Monte Carlo", "program": "The DFT code and UppASD 6.0.2"}, "notes": ["The spins are turned slightly, with all the electrons free to relax, and the energy is mapped on E = −Σ J e·e over pairs of unit vectors, so a positive J favours parallel spins.", "The Curie–Weiss temperature is much rougher than an ordering temperature, and can have the wrong sign where couplings compete.", "A coupling's neighbours are the number of such pairs that an atom of its first site has, on average.", "The remaining notes are on the crystal's structure and ground state.", "r²SCAN can give a metal moments that are too large, or that the real one lacks, and can choose the wrong order."], "caution": "Some of these results are doubtful; see the notes after them.", "values": {"curie_temperature_K": 184, "mean_field_temperature_K": 281, "curie_weiss_temperature_K": 281, "model_keeps_the_order": true, "magnon_bandwidth_meV": 382, "mean_spins_with_what_they_induce_μB": {"V": 1.15}, "chief_couplings": [{"pair": "V–V", "distance_Å": 3.16, "neighbours": 4, "J_meV": 18.7}, {"pair": "V–V", "distance_Å": 4.47, "neighbours": 4, "J_meV": -4.4}, {"pair": "V–V", "distance_Å": 6.32, "neighbours": 4, "J_meV": -3.5}, {"pair": "V–V", "distance_Å": 7.07, "neighbours": 8, "J_meV": 2.8}, {"pair": "V–V", "distance_Å": 7.13, "neighbours": 2, "J_meV": 3.3}, {"pair": "V–V", "distance_Å": 8.94, "neighbours": 4, "J_meV": 1.3}, {"pair": "V–V", "distance_Å": 9.99, "neighbours": 8, "J_meV": -1.1}]}, "structure": {"cell": {"a": 3.16, "c": 7.132}, "sites": [["Mg", "1a", 0, 0, 0], ["Ti", "2h", 0.5, 0.5, 0.2893], ["V", "1b", 0, 0, 0.5]], "relaxed_in": "r²SCAN", "starting_structure": "a calculated one from the Alexandria database"}, "ground_state": {"method": "r²SCAN", "program": "dft", "energy_above_hull_meV_per_atom": 79, "magnetic_order": "ferromagnetic"}, "notes_on_the_results": {"notes": ["In this calculation it is a metal. The moment on Ti (0.26 μB) counts as induced, and not as a spin. Induced moments are by Hirshfeld's partitioning.", "All of one atom's couplings add up to: V +72.7 meV. The model fades them out between 12 and 24 Å, and each sum is of the faded ones, though the chief couplings are given whole.", "In the model this order is stable against every small turn, so no spiral, canting or other order lies lower.", "Moments this small change their size as they turn, which the model leaves out, so the temperatures may be wrong by a factor of two or more. Couplings that oppose this order cancel 40% of those that favour it. The Monte Carlo's figure is sensitive to errors in that share.", "The magnons are from linear spin-wave theory without anisotropy, and the stiffness D of ħω = Dq² is 310 meV Å², the geometric mean of three principal values that run from 250 to 470. That is an exchange stiffness A of 2.0 pJ/m. But the long waves depend too much on distant couplings for that to be given as a value. The higher magnons would be broadened by the electrons' spin flips. The model holds these small moments at a fixed size, so its magnons may be far off.", "The response is on a k-mesh of 1,694 points, with a smearing of 0.1 eV.", "A metal's distant couplings converge slowly. In our test on 142 metals of up to 16 atoms, by the force theorem, a k-mesh 1.5 times as fine, with the couplings faded out by 36 Å, changed the mean-field temperature by a median 1%. It changed those stiffnesses and magnon speeds that we would give as values by a median 3%, and one in ten by over 14%, and it reversed the order's stability against small turns in 9 of the metals."]}, "run_times": {"this_property": ["r²SCAN single point (4 atoms, 196 k-points, spin-polarised, light settings): 8 s on 4 vCPUs (Intel Xeon).", "r²SCAN single point with exchange couplings (4 atoms, 1,694 k-points, spin-polarised): 12 min on 4 vCPUs (Intel Xeon).", "UppASD, classical Heisenberg Monte Carlo temperature scan with the model's ground state and spin waves (1 spin and 415 couplings per cell, supercells of some thousands of spins): 5.8 min on 2 vCPUs (AMD EPYC).", "Together these used 60 vCPU-minutes."]}}